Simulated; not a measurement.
{"material": "HfW₂ on GaAs(110)", "family": "metallic compounds on III–V and II–VI semiconductors", "design": {"semiconductor": "GaAs", "face": "(110)", "contact": "HfW2"}, "name": "HfW₂ on GaAs(110)", "semiconductor": "GaAs", "semiconductor_face": "(110)", "contact": "HfW2", "contact_structure": "relaxed from COD 1538989", "contact_space_group": "Fd-3m", "spin": "none, so any magnetic order is left out", "terminating_element": null, "segregated_element": null, "method": "Periodic cells of alternating semiconductor and contact, each with two interfaces and its own orientation of the contact, which takes the strain. The learned potential PET-MAD chose each cell's endings and arrangement. Our DFT code then relaxed all but the semiconductor's middle in r²SCAN (PAW, 480 eV). A barrier joins r²SCAN's Fermi level to the bulk's HSE06 band edges through the electrostatic potential in that middle, with spin–orbit coupling in the valence edge. It and the interface energy are means of the cell's two interfaces. The interface energy is against the bulk semiconductor and the strained contact, whose strain energy is the learned potential's, at the chemical potentials given, which are in the middle of any range that is left free, and against the pure element for any added atoms. That with no reservoir has each cell at the potentials that favour it least, of those that the two crystals allow. A relaxation has settled once its forces are under 0.12 eV/Å and the next step promises under 0.03 eV, or once they are under 0.35 eV/Å and two steps have gained under 0.03 eV.", "check_against_measurements": {"summary": "This method failed its comparison with measurements on such contacts. Against 47 published barriers of cleanly laid contacts on III–V crystals, nearly all pure metals and two on an antimony-covered face, it was 0.30 eV off (root mean square), and 0.19 eV too low on average. The difference between two contacts on one crystal was 0.22 eV off, which is worse than the 0.17 eV of predicting none, though the difference between two semiconductors under one metal did beat that. These compounds, the ordered alloys and interface energies are unchecked. So these values are this method's, and aren't known to be a real contact's.", "properties": {}}, "notes": ["arsenic's chemical potential is against its layers as r²SCAN relaxed them, which lie much further apart than in grey arsenic", "every interface is clean and at 0 K; the search lets the outer 3 to 4 Å of each crystal mix, which for a reactive metal can take up most or all of the contact, as that may be only 11 Å thick", "the search is short and can miss the lowest arrangement, and the barriers have no image lowering or band bending", "the k-mesh is shifted to leave out the zone's centre, so states at a band's very edge aren't sampled; a negative barrier means that the Fermi level lies in the band, and its size is rough", "VASP supplied the band edges' small steps from the k-mesh to the true extrema, and the spin–orbit shift"], "caution": "Some of these results are doubtful; see the notes after them.", "electron_barrier_eV": 0.48, "hole_barrier_eV": 0.75, "hse06_band_gap_eV": 1.23, "interface_energy_J_per_m2": 0.7, "interface_energy_with_no_reservoir_J_per_m2": 0.83, "values_are": "means over the cells", "cells_without_a_result": 0, "barrier_standard_error_eV": 0.1, "barrier_standard_error_is": "from the difference between a cell's two interfaces", "chemical_potentials_against_the_elements_eV": {"Ga": -0.45, "As": -0.45, "Hf": -0.25, "W": -0.12}, "cells": [{"contact_face": "(100)", "contact_strains_percent": [5.7, -0.3], "area_angstrom2": 91.0, "formula": "As52Ga52Hf27W42", "electron_barrier_eV": 0.51, "hole_barrier_eV": 0.72, "interface_energy_J_per_m2": 0.66, "rough_electron_barriers_at_the_semiconductors_upper_and_lower_faces_from_the_field_in_its_middle_eV": [0.37, 0.65], "k_mesh": [6, 2, 1], "largest_force_eV_per_angstrom": 0.075, "relaxation_settled": true, "thickest_mixed_layer_angstrom": 2.2, "contact_atoms": 69, "contact_atoms_over_3.6_angstrom_from_the_semiconductors": 42, "structure_from_the_learned_potential": {"lattice_angstrom": [[0.0, 5.671, 0.0], [-16.039, 0.0, 0.0], [0.027, 2.675, 39.427]], "species": ["W", "W", "W", "W", "W", "W", "Hf", "Hf", "Hf", "W", "W", "W", "W", "W", "W", "Hf", "Hf", "Hf", "As", "As", "As", "Ga", "Ga", "As", "Hf", "Ga", "Ga", "As", "As", "As", "As", "Ga", "Ga", "Ga", "Ga", "Ga", "Ga", "Ga", "Ga", "As", "As", "As", "As", "Ga", "As", "Ga", "As", "Ga", "As", "Ga", "As", "Ga", "As", "Ga", "As", "Ga", "As", "Ga", "As", "Ga", "As", "Ga", "As", "Ga", "As", "Ga", "As", "Ga", "As", "Ga", "As", "Ga", "As", "Ga", "As", "Ga", "As", "Ga", "As", "Ga", "As", "Ga", "As", "Ga", "As", "Ga", "As", "Ga", "As", "Ga", "As", "Ga", "As", "Ga", "As", "Ga", "As", "Ga", "As", "As", "As", "As", "Ga", "Ga", "Ga", "Ga", "As", "As", "Ga", "As", "Ga", "Ga", "As", "As", "Ga", "Hf", "Ga", "Ga", "Hf", "As", "Ga", "Ga", "As", "As", "As", "Hf", "Hf", "Hf", "W", "W", "W", "W", "W", "W", "Hf", "Hf", "Hf", "W", "W", "W", "W", "W", "W", "Hf", "Hf", "Hf", "W", "W", "W", "W", "W", "W", "Hf", "Hf", "Hf", "W", "W", "W", "W", "W", "W", "Hf", "Hf", "Hf", "W", "W", "W", "W", "W", "W", "Hf", "Hf", "Hf"], "cartesian_positions_angstrom": [[-14.678, 2.435, -15.949], [-9.365, 2.436, -15.95], [-9.378, 5.299, -15.946], [-14.665, 5.299, -15.944], [-4.002, 5.319, -15.95], [-4.003, 2.458, -15.927], [-6.67, 1.108, -15.116], [-1.339, 1.107, -15.115], [-12.023, 1.12, -15.029], [0.009, 3.844, -14.139], [-8.017, 3.844, -14.139], [-5.372, 3.905, -14.085], [-2.637, 3.9, -14.084], [-10.685, 3.89, -14.019], [-13.361, 3.888, -14.018], [-9.36, 1.035, -13.25], [-14.691, 1.033, -13.249], [-4.005, 0.983, -13.257], [-6.801, 5.594, -12.696], [-1.213, 5.591, -12.694], [-12.024, 5.527, -12.518], [-1.311, 2.472, -12.217], [-6.692, 2.478, -12.212], [-4.007, 3.892, -11.907], [-12.024, 2.585, -11.855], [-9.247, 3.754, -11.72], [-14.799, 3.755, -11.72], [-9.988, 1.525, -10.17], [-14.057, 1.529, -10.174], [-1.878, 1.389, -10.001], [-6.128, 1.385, -10.001], [-8.115, 5.437, -10.13], [-15.935, 5.443, -10.132], [-4.002, 5.686, -10.071], [-12.027, 5.697, -9.946], [-14.088, 2.828, -8.02], [-9.964, 2.829, -8.018], [-1.999, 2.84, -8.016], [-6.015, 2.837, -8.016], [-12.027, 4.203, -8.041], [-4.007, 4.264, -8.051], [-8.016, 4.261, -7.994], [-16.035, 4.262, -7.997], [-12.029, 0.0, -6.015], [-14.034, 1.418, -6.015], [-8.019, 0.0, -6.015], [-10.024, 1.418, -6.015], [-4.01, 0.0, -6.015], [-6.015, 1.418, -6.015], [0.0, 0.0, -6.015], [-2.005, 1.418, -6.015], [-10.024, 2.835, -4.01], [-12.029, 4.253, -4.01], [-6.015, 2.835, -4.01], [-8.019, 4.253, -4.01], [-2.005, 2.835, -4.01], [-4.01, 4.253, -4.01], [-14.034, 2.835, -4.01], [0.0, 4.253, -4.01], [-8.019, 0.0, -2.005], [-10.024, 1.418, -2.005], [-4.01, 0.0, -2.005], [-6.015, 1.418, -2.005], [0.0, 0.0, -2.005], [-2.005, 1.418, -2.005], [-12.029, 0.0, -2.005], [-14.034, 1.418, -2.005], [-6.015, 2.835, 0.0], [-8.019, 4.253, 0.0], [-2.005, 2.835, 0.0], [-4.01, 4.253, 0.0], [-14.034, 2.835, 0.0], [0.0, 4.253, 0.0], [-10.024, 2.835, 0.0], [-12.029, 4.253, 0.0], [-4.01, 0.0, 2.005], [-6.015, 1.418, 2.005], [0.0, 0.0, 2.005], [-2.005, 1.418, 2.005], [-12.029, 0.0, 2.005], [-14.034, 1.418, 2.005], [-8.019, 0.0, 2.005], [-10.024, 1.418, 2.005], [-2.005, 2.835, 4.01], [-4.01, 4.253, 4.01], [-14.034, 2.835, 4.01], [0.0, 4.253, 4.01], [-10.024, 2.835, 4.01], [-12.029, 4.253, 4.01], [-6.015, 2.835, 4.01], [-8.019, 4.253, 4.01], [0.0, 0.0, 6.015], [-2.005, 1.418, 6.015], [-12.029, 0.0, 6.015], [-14.034, 1.418, 6.015], [-8.019, 0.0, 6.015], [-10.024, 1.418, 6.015], [-4.01, 0.0, 6.015], [-6.015, 1.418, 6.015], [-15.996, 4.28, 7.986], [-8.026, 4.282, 8.001], [-12.022, 4.207, 8.042], [-5.998, 2.863, 7.907], [-1.987, 2.906, 7.984], [-9.985, 2.821, 8.01], [-14.069, 2.806, 8.029], [-4.026, 4.335, 8.188], [-1.584, 1.502, 9.925], [-12.018, 5.652, 9.99], [-6.192, 1.477, 9.948], [-8.361, 5.395, 10.17], [-15.834, 5.38, 10.158], [-10.019, 1.548, 10.157], [-14.008, 1.512, 10.203], [-3.745, 0.672, 10.609], [-5.581, 4.347, 10.562], [-14.738, 3.709, 11.789], [-9.258, 3.693, 11.826], [-11.997, 2.452, 11.956], [-3.86, 3.017, 12.034], [-1.174, 2.33, 12.26], [-6.828, 2.251, 12.359], [-11.982, 5.408, 12.584], [-1.307, 5.412, 12.732], [-6.618, 5.445, 12.762], [-14.661, 0.913, 13.32], [-9.343, 0.934, 13.329], [-3.965, 0.681, 13.452], [-13.331, 3.768, 14.097], [-10.657, 3.766, 14.109], [-5.299, 3.639, 14.149], [-16.009, 3.706, 14.195], [-2.607, 3.664, 14.196], [-7.971, 3.73, 14.208], [-11.993, 0.984, 15.112], [-1.283, 0.919, 15.205], [-6.649, 0.934, 15.207], [-9.335, 5.161, 16.017], [-3.975, 2.259, 16.041], [-14.638, 5.156, 16.022], [-14.647, 2.294, 16.024], [-9.328, 2.299, 16.023], [-3.972, 5.102, 16.08], [-1.284, 3.732, 16.96], [-11.991, 3.753, 16.926], [-6.651, 3.736, 16.949], [-15.988, 0.888, 17.9], [-10.662, 0.902, 17.881], [-5.317, 0.879, 17.909], [-13.318, 0.9, 17.883], [-7.993, 0.892, 17.899], [-2.628, 0.878, 17.913], [-14.653, 3.728, 18.813], [-9.331, 3.729, 18.81], [-3.974, 3.721, 18.821], [-11.991, 5.147, 19.752], [-6.657, 5.141, 19.759], [-1.289, 5.14, 19.761], [-11.992, 2.313, 19.752], [-6.656, 2.306, 19.758], [-1.291, 2.305, 19.759], [-14.656, 0.89, 20.698], [-9.333, 0.891, 20.697], [-3.975, 0.891, 20.706], [-13.322, 3.727, 21.621], [-7.994, 3.719, 21.608], [-2.636, 3.73, 21.615], [-10.666, 3.727, 21.62], [-5.314, 3.73, 21.614], [-15.994, 3.718, 21.61], [-11.996, 0.901, 22.577], [-6.656, 0.909, 22.561], [-1.297, 0.908, 22.563]]}, "structure_relaxed_in_r2scan": {"lattice_angstrom": [[0.0, 5.671, 0.0], [-16.039, 0.0, 0.0], [0.022, 2.72, 39.371]], "species": ["W", "W", "W", "W", "W", "W", "Hf", "Hf", "Hf", "W", "W", "W", "W", "W", "W", "Hf", "Hf", "Hf", "As", "As", "As", "Ga", "Ga", "As", "Hf", "Ga", "Ga", "As", "As", "As", "As", "Ga", "Ga", "Ga", "Ga", "Ga", "Ga", "Ga", "Ga", "As", "As", "As", "As", "Ga", "As", "Ga", "As", "Ga", "As", "Ga", "As", "Ga", "As", "Ga", "As", "Ga", "As", "Ga", "As", "Ga", "As", "Ga", "As", "Ga", "As", "Ga", "As", "Ga", "As", "Ga", "As", "Ga", "As", "Ga", "As", "Ga", "As", "Ga", "As", "Ga", "As", "Ga", "As", "Ga", "As", "Ga", "As", "Ga", "As", "Ga", "As", "Ga", "As", "Ga", "As", "Ga", "As", "Ga", "As", "As", "As", "As", "Ga", "Ga", "Ga", "Ga", "As", "As", "Ga", "As", "Ga", "Ga", "As", "As", "Ga", "Hf", "Ga", "Ga", "Hf", "As", "Ga", "Ga", "As", "As", "As", "Hf", "Hf", "Hf", "W", "W", "W", "W", "W", "W", "Hf", "Hf", "Hf", "W", "W", "W", "W", "W", "W", "Hf", "Hf", "Hf", "W", "W", "W", "W", "W", "W", "Hf", "Hf", "Hf", "W", "W", "W", "W", "W", "W", "Hf", "Hf", "Hf", "W", "W", "W", "W", "W", "W", "Hf", "Hf", "Hf"], "cartesian_positions_angstrom": [[-14.682, 2.388, -15.935], [-9.367, 2.389, -15.938], [-9.367, 5.238, -15.952], [-14.683, 5.238, -15.95], [-4.006, 5.251, -15.933], [-4.006, 2.415, -15.91], [-6.685, 1.056, -15.113], [-1.327, 1.056, -15.11], [-12.025, 1.024, -15.057], [0.007, 3.779, -14.148], [-8.017, 3.78, -14.151], [-5.355, 3.822, -14.067], [-2.658, 3.821, -14.066], [-10.699, 3.796, -14.045], [-13.351, 3.796, -14.043], [-9.351, 0.971, -13.306], [-14.699, 0.971, -13.304], [-4.006, 0.901, -13.279], [-6.796, 5.49, -12.682], [-1.216, 5.488, -12.68], [-12.024, 5.451, -12.513], [-1.283, 2.371, -12.254], [-6.731, 2.371, -12.255], [-4.008, 3.747, -11.836], [-12.025, 2.398, -11.929], [-9.293, 3.743, -11.748], [-14.759, 3.74, -11.745], [-9.972, 1.595, -10.144], [-14.081, 1.593, -10.146], [-1.839, 1.355, -10.018], [-6.177, 1.356, -10.018], [-8.193, 5.417, -10.112], [-15.862, 5.415, -10.112], [-4.008, 5.707, -10.15], [-12.025, 5.796, -9.943], [-14.081, 2.852, -8.007], [-9.976, 2.853, -8.006], [-2.022, 2.83, -8.046], [-5.996, 2.83, -8.046], [-12.029, 4.248, -8.038], [-4.009, 4.297, -8.071], [-8.008, 4.249, -7.962], [-16.049, 4.248, -7.962], [-12.029, 0.0, -6.015], [-14.034, 1.418, -6.015], [-8.019, 0.0, -6.015], [-10.024, 1.418, -6.015], [-4.01, 0.0, -6.015], [-6.015, 1.418, -6.015], [0.0, 0.0, -6.015], [-2.005, 1.418, -6.015], [-10.024, 2.835, -4.01], [-12.029, 4.253, -4.01], [-6.015, 2.835, -4.01], [-8.019, 4.253, -4.01], [-2.005, 2.835, -4.01], [-4.01, 4.253, -4.01], [-14.034, 2.835, -4.01], [0.0, 4.253, -4.01], [-8.019, 0.0, -2.005], [-10.024, 1.418, -2.005], [-4.01, 0.0, -2.005], [-6.015, 1.418, -2.005], [0.0, 0.0, -2.005], [-2.005, 1.418, -2.005], [-12.029, 0.0, -2.005], [-14.034, 1.418, -2.005], [-6.015, 2.835, 0.0], [-8.019, 4.253, 0.0], [-2.005, 2.835, 0.0], [-4.01, 4.253, 0.0], [-14.034, 2.835, 0.0], [0.0, 4.253, 0.0], [-10.024, 2.835, 0.0], [-12.029, 4.253, 0.0], [-4.01, 0.0, 2.005], [-6.015, 1.418, 2.005], [0.0, 0.0, 2.005], [-2.005, 1.418, 2.005], [-12.029, 0.0, 2.005], [-14.034, 1.418, 2.005], [-8.019, 0.0, 2.005], [-10.024, 1.418, 2.005], [-2.005, 2.835, 4.01], [-4.01, 4.253, 4.01], [-14.034, 2.835, 4.01], [0.0, 4.253, 4.01], [-10.024, 2.835, 4.01], [-12.029, 4.253, 4.01], [-6.015, 2.835, 4.01], [-8.019, 4.253, 4.01], [0.0, 0.0, 6.015], [-2.005, 1.418, 6.015], [-12.029, 0.0, 6.015], [-14.034, 1.418, 6.015], [-8.019, 0.0, 6.015], [-10.024, 1.418, 6.015], [-4.01, 0.0, 6.015], [-6.015, 1.418, 6.015], [-15.993, 4.268, 7.962], [-7.993, 4.255, 7.973], [-11.994, 4.221, 8.038], [-5.96, 2.87, 7.905], [-1.976, 2.882, 8.031], [-9.96, 2.789, 8.051], [-14.044, 2.822, 8.022], [-4.0, 4.36, 8.159], [-1.569, 1.481, 9.985], [-11.996, 5.664, 10.028], [-6.166, 1.526, 9.956], [-8.445, 5.172, 10.218], [-15.741, 5.36, 10.153], [-9.944, 1.484, 10.192], [-14.005, 1.551, 10.164], [-3.765, 0.718, 10.645], [-5.556, 4.354, 10.513], [-14.7, 3.694, 11.824], [-9.42, 3.574, 11.851], [-12.036, 2.307, 12.008], [-3.884, 3.023, 12.055], [-1.168, 2.318, 12.319], [-6.82, 2.218, 12.372], [-12.027, 5.374, 12.618], [-1.331, 5.4, 12.742], [-6.702, 5.376, 12.713], [-14.696, 0.885, 13.389], [-9.362, 0.884, 13.395], [-3.985, 0.661, 13.482], [-13.351, 3.708, 14.132], [-10.701, 3.699, 14.145], [-5.346, 3.628, 14.164], [-16.011, 3.699, 14.214], [-2.619, 3.658, 14.222], [-8.014, 3.678, 14.19], [-12.017, 0.935, 15.162], [-1.296, 0.922, 15.232], [-6.656, 0.925, 15.222], [-9.344, 5.131, 16.03], [-3.994, 2.267, 16.045], [-14.669, 5.138, 16.047], [-14.678, 2.289, 16.033], [-9.338, 2.282, 16.017], [-3.987, 5.093, 16.089], [-1.312, 3.729, 16.968], [-12.008, 3.737, 16.938], [-6.667, 3.721, 16.945], [-16.004, 0.886, 17.908], [-10.669, 0.882, 17.886], [-5.323, 0.873, 17.918], [-13.337, 0.886, 17.892], [-8.008, 0.88, 17.893], [-2.654, 0.876, 17.923], [-14.67, 3.715, 18.788], [-9.339, 3.714, 18.775], [-3.987, 3.716, 18.806], [-12.003, 5.137, 19.733], [-6.672, 5.131, 19.737], [-1.3, 5.133, 19.746], [-12.002, 2.298, 19.726], [-6.669, 2.297, 19.736], [-1.306, 2.298, 19.746], [-14.666, 0.879, 20.681], [-9.339, 0.878, 20.672], [-3.987, 0.882, 20.698], [-13.334, 3.712, 21.571], [-8.007, 3.715, 21.566], [-2.652, 3.716, 21.581], [-10.671, 3.711, 21.568], [-5.318, 3.717, 21.578], [-16.0, 3.715, 21.572], [-12.002, 0.887, 22.522], [-6.659, 0.902, 22.521], [-1.31, 0.901, 22.525]]}}, {"contact_face": "(100)", "contact_strains_percent": [5.7, -0.3], "area_angstrom2": 90.9, "formula": "As52Ga52Hf27W42", "electron_barrier_eV": 0.45, "hole_barrier_eV": 0.78, "interface_energy_J_per_m2": 0.75, "rough_electron_barriers_at_the_semiconductors_upper_and_lower_faces_from_the_field_in_its_middle_eV": [0.59, 0.3], "k_mesh": [4, 2, 1], "largest_force_eV_per_angstrom": 0.043, "relaxation_settled": true, "thickest_mixed_layer_angstrom": 2.1, "contact_atoms": 69, "contact_atoms_over_3.6_angstrom_from_the_semiconductors": 42, "structure_from_the_learned_potential": {"lattice_angstrom": [[-8.019, 0.0, 0.0], [-4.01, -11.341, 0.0], [-1.947, -0.355, 39.654]], "species": ["W", "W", "W", "W", "W", "W", "Hf", "Hf", "Hf", "W", "W", "W", "W", "W", "W", "Hf", "Hf", "Hf", "As", "Ga", "Ga", "Ga", "Ga", "As", "As", "Hf", "As", "Hf", "As", "As", "As", "Ga", "As", "Ga", "Ga", "Ga", "Ga", "Ga", "Ga", "As", "As", "Ga", "As", "As", "Ga", "As", "Ga", "As", "Ga", "As", "Ga", "As", "Ga", "As", "Ga", "As", "Ga", "As", "Ga", "As", "Ga", "As", "Ga", "As", "Ga", "As", "Ga", "As", "Ga", "As", "Ga", "As", "Ga", "As", "Ga", "As", "Ga", "As", "Ga", "As", "Ga", "As", "Ga", "As", "Ga", "As", "Ga", "As", "Ga", "As", "Ga", "As", "Ga", "As", "Ga", "As", "Ga", "As", "Ga", "As", "As", "As", "As", "As", "Ga", "Ga", "Ga", "Ga", "Ga", "Ga", "As", "Ga", "As", "Ga", "As", "As", "As", "Hf", "As", "As", "Ga", "Ga", "Ga", "Ga", "As", "Hf", "Hf", "Hf", "W", "W", "W", "W", "W", "W", "Hf", "Hf", "Hf", "W", "W", "W", "W", "W", "W", "Hf", "Hf", "Hf", "W", "W", "W", "W", "W", "W", "Hf", "Hf", "Hf", "W", "W", "W", "W", "W", "W", "Hf", "Hf", "Hf", "W", "W", "W", "W", "W", "W", "Hf", "Hf", "Hf"], "cartesian_positions_angstrom": [[-9.302, -8.035, -16.287], [-7.292, -9.943, -16.242], [-3.294, -6.137, -16.214], [-5.323, -4.224, -16.184], [-1.326, -0.499, -16.185], [-7.34, -2.384, -16.166], [-4.384, -1.371, -15.355], [-4.321, -8.96, -15.393], [-8.326, -5.175, -15.262], [-9.369, -9.983, -14.506], [-7.225, -8.034, -14.459], [-7.342, -0.44, -14.393], [-5.334, -6.118, -14.345], [-3.318, -4.286, -14.296], [-1.378, -2.324, -14.225], [-10.151, -7.2, -13.651], [-6.342, -10.853, -13.43], [-6.32, -3.338, -13.389], [-3.703, -2.195, -12.873], [-11.364, -9.704, -12.778], [-5.242, -8.182, -12.691], [-7.408, -6.103, -12.637], [-9.257, -4.36, -12.542], [-8.357, -9.018, -12.349], [-3.841, -5.906, -12.202], [-5.419, -0.354, -12.221], [-8.019, -1.456, -12.079], [-2.351, -1.538, -10.767], [-6.073, -3.923, -10.244], [-6.086, -10.004, -10.25], [-10.307, -9.867, -10.137], [-7.823, -5.647, -10.168], [-1.92, -4.164, -9.978], [-4.114, -5.294, -9.881], [-4.238, 0.115, -9.811], [-0.086, -0.008, -9.734], [-6.036, -8.549, -8.091], [-5.976, -2.901, -8.062], [-10.05, -8.435, -8.037], [-8.005, -7.073, -8.127], [-4.064, -7.035, -8.108], [-1.93, -2.818, -7.916], [-3.988, -1.456, -7.957], [-7.957, -1.49, -7.881], [-8.019, -5.671, -6.015], [-10.024, -9.924, -6.015], [-4.01, -5.671, -6.015], [-6.015, -9.924, -6.015], [-4.01, 0.0, -6.015], [-6.015, -4.253, -6.015], [0.0, 0.0, -6.015], [-2.005, -4.253, -6.015], [-6.015, -2.835, -4.01], [-8.019, -7.088, -4.01], [-2.005, -2.835, -4.01], [-4.01, -7.088, -4.01], [-6.015, -8.506, -4.01], [-4.01, -1.418, -4.01], [-10.024, -8.506, -4.01], [-8.019, -1.418, -4.01], [-4.01, 0.0, -2.005], [-6.015, -4.253, -2.005], [0.0, 0.0, -2.005], [-2.005, -4.253, -2.005], [-4.01, -5.671, -2.005], [-6.015, -9.924, -2.005], [-8.019, -5.671, -2.005], [-10.024, -9.924, -2.005], [-6.015, -8.506, 0.0], [-4.01, -1.418, 0.0], [-10.024, -8.506, 0.0], [-8.019, -1.418, 0.0], [-2.005, -2.835, 0.0], [-4.01, -7.088, 0.0], [-6.015, -2.835, 0.0], [-8.019, -7.088, 0.0], [-4.01, -5.671, 2.005], [-6.015, -9.924, 2.005], [-8.019, -5.671, 2.005], [-10.024, -9.924, 2.005], [0.0, 0.0, 2.005], [-2.005, -4.253, 2.005], [-4.01, 0.0, 2.005], [-6.015, -4.253, 2.005], [-2.005, -2.835, 4.01], [-4.01, -7.088, 4.01], [-6.015, -2.835, 4.01], [-8.019, -7.088, 4.01], [-10.024, -8.506, 4.01], [-8.019, -1.418, 4.01], [-6.015, -8.506, 4.01], [-4.01, -1.418, 4.01], [0.0, 0.0, 6.015], [-2.005, -4.253, 6.015], [-4.01, 0.0, 6.015], [-6.015, -4.253, 6.015], [-8.019, -5.671, 6.015], [-10.024, -9.924, 6.015], [-4.01, -5.671, 6.015], [-6.015, -9.924, 6.015], [-4.02, -7.196, 7.851], [-4.044, -1.439, 8.018], [-7.978, -7.033, 8.077], [-8.043, -1.399, 8.096], [-6.035, -8.483, 7.929], [-9.969, -8.462, 8.018], [-6.07, -2.826, 8.044], [-2.034, -2.871, 8.099], [-4.116, -5.783, 9.739], [-8.048, -11.053, 9.712], [-5.908, -9.871, 9.939], [-7.78, 0.074, 10.074], [-2.094, -4.514, 10.012], [-7.942, -5.782, 10.259], [-5.916, -4.195, 10.155], [-9.941, -9.58, 10.178], [-4.558, -7.197, 11.891], [-7.187, -8.438, 11.904], [-3.871, -0.392, 12.021], [-8.407, -3.384, 12.136], [-7.335, -0.813, 12.36], [-3.19, -4.401, 12.369], [-5.221, -2.894, 12.444], [-5.181, -10.493, 12.547], [-9.094, -6.724, 12.646], [-6.437, -5.475, 13.139], [-10.291, -9.252, 13.2], [-2.179, -1.804, 13.455], [-3.264, -6.48, 14.058], [-7.284, -10.231, 14.105], [-5.305, -8.392, 14.096], [-5.312, -0.79, 14.12], [-9.299, -4.647, 14.222], [-7.182, -2.673, 14.286], [-4.244, -3.686, 15.049], [-0.211, 0.113, 15.12], [-8.205, -7.484, 15.108], [-5.271, -6.486, 15.944], [-3.269, -8.38, 15.952], [-9.285, -10.244, 15.965], [-3.257, -0.811, 16.001], [-7.258, -4.633, 16.009], [-1.246, -2.717, 16.052], [-6.246, -1.768, 16.935], [-6.249, -9.326, 16.907], [-2.261, -5.57, 16.91], [-5.254, -4.614, 17.839], [-1.257, -0.813, 17.86], [-9.279, -8.379, 17.844], [-7.263, -6.499, 17.856], [-3.269, -2.72, 17.85], [-11.276, -10.267, 17.843], [-8.27, -3.665, 18.794], [-4.259, 0.123, 18.773], [-4.26, -7.437, 18.77], [-3.26, -4.605, 19.717], [-7.266, -0.83, 19.711], [-7.27, -8.381, 19.707], [-9.273, -6.486, 19.715], [-5.259, -2.724, 19.718], [-5.264, -10.272, 19.708], [-2.264, -1.781, 20.658], [-10.272, -9.327, 20.629], [-6.266, -5.542, 20.656], [-9.282, -4.597, 21.606], [-5.26, -0.835, 21.572], [-5.268, -8.372, 21.562], [-3.25, -6.474, 21.579], [-7.27, -2.72, 21.581], [-7.263, -10.288, 21.564], [-4.272, -3.656, 22.563], [-0.274, 0.104, 22.468], [-8.262, -7.423, 22.5]]}, "structure_relaxed_in_r2scan": {"lattice_angstrom": [[-8.019, 0.0, 0.0], [-4.01, -11.341, 0.0], [-1.893, -0.233, 39.62]], "species": ["W", "W", "W", "W", "W", "W", "Hf", "Hf", "Hf", "W", "W", "W", "W", "W", "W", "Hf", "Hf", "Hf", "As", "Ga", "Ga", "Ga", "Ga", "As", "As", "Hf", "As", "Hf", "As", "As", "As", "Ga", "As", "Ga", "Ga", "Ga", "Ga", "Ga", "Ga", "As", "As", "Ga", "As", "As", "Ga", "As", "Ga", "As", "Ga", "As", "Ga", "As", "Ga", "As", "Ga", "As", "Ga", "As", "Ga", "As", "Ga", "As", "Ga", "As", "Ga", "As", "Ga", "As", "Ga", "As", "Ga", "As", "Ga", "As", "Ga", "As", "Ga", "As", "Ga", "As", "Ga", "As", "Ga", "As", "Ga", "As", "Ga", "As", "Ga", "As", "Ga", "As", "Ga", "As", "Ga", "As", "Ga", "As", "Ga", "As", "As", "As", "As", "As", "Ga", "Ga", "Ga", "Ga", "Ga", "Ga", "As", "Ga", "As", "Ga", "As", "As", "As", "Hf", "As", "As", "Ga", "Ga", "Ga", "Ga", "As", "Hf", "Hf", "Hf", "W", "W", "W", "W", "W", "W", "Hf", "Hf", "Hf", "W", "W", "W", "W", "W", "W", "Hf", "Hf", "Hf", "W", "W", "W", "W", "W", "W", "Hf", "Hf", "Hf", "W", "W", "W", "W", "W", "W", "Hf", "Hf", "Hf", "W", "W", "W", "W", "W", "W", "Hf", "Hf", "Hf"], "cartesian_positions_angstrom": [[-9.32, -8.115, -16.307], [-7.332, -10.014, -16.252], [-3.326, -6.215, -16.224], [-5.362, -4.315, -16.162], [-1.373, -0.583, -16.177], [-7.378, -2.446, -16.169], [-4.436, -1.446, -15.363], [-4.334, -9.04, -15.429], [-8.311, -5.268, -15.341], [-9.406, -10.08, -14.541], [-7.252, -8.094, -14.488], [-7.4, -0.489, -14.397], [-5.368, -6.2, -14.321], [-3.365, -4.358, -14.32], [-1.413, -2.411, -14.243], [-10.207, -7.274, -13.722], [-6.467, -10.92, -13.488], [-6.35, -3.367, -13.412], [-3.72, -2.265, -12.848], [-11.356, -9.754, -12.785], [-5.25, -8.286, -12.715], [-7.433, -6.171, -12.622], [-9.299, -4.519, -12.714], [-8.434, -9.055, -12.41], [-3.862, -6.056, -12.185], [-5.45, -0.435, -12.195], [-8.055, -1.541, -12.08], [-2.383, -1.456, -10.772], [-6.05, -3.916, -10.258], [-6.09, -9.941, -10.214], [-10.3, -9.874, -10.125], [-7.842, -5.62, -10.196], [-1.932, -4.108, -10.066], [-4.091, -5.299, -9.9], [-4.245, 0.172, -9.787], [-0.091, -0.016, -9.762], [-6.01, -8.535, -8.08], [-5.99, -2.89, -8.077], [-10.035, -8.432, -8.028], [-7.994, -7.053, -8.123], [-4.04, -7.02, -8.095], [-1.96, -2.865, -7.955], [-3.988, -1.454, -7.957], [-7.997, -1.499, -7.888], [-8.019, -5.671, -6.015], [-10.024, -9.924, -6.015], [-4.01, -5.671, -6.015], [-6.015, -9.924, -6.015], [-4.01, 0.0, -6.015], [-6.015, -4.253, -6.015], [0.0, 0.0, -6.015], [-2.005, -4.253, -6.015], [-6.015, -2.835, -4.01], [-8.019, -7.088, -4.01], [-2.005, -2.835, -4.01], [-4.01, -7.088, -4.01], [-6.015, -8.506, -4.01], [-4.01, -1.418, -4.01], [-10.024, -8.506, -4.01], [-8.019, -1.418, -4.01], [-4.01, 0.0, -2.005], [-6.015, -4.253, -2.005], [0.0, 0.0, -2.005], [-2.005, -4.253, -2.005], [-4.01, -5.671, -2.005], [-6.015, -9.924, -2.005], [-8.019, -5.671, -2.005], [-10.024, -9.924, -2.005], [-6.015, -8.506, 0.0], [-4.01, -1.418, 0.0], [-10.024, -8.506, 0.0], [-8.019, -1.418, 0.0], [-2.005, -2.835, 0.0], [-4.01, -7.088, 0.0], [-6.015, -2.835, 0.0], [-8.019, -7.088, 0.0], [-4.01, -5.671, 2.005], [-6.015, -9.924, 2.005], [-8.019, -5.671, 2.005], [-10.024, -9.924, 2.005], [0.0, 0.0, 2.005], [-2.005, -4.253, 2.005], [-4.01, 0.0, 2.005], [-6.015, -4.253, 2.005], [-2.005, -2.835, 4.01], [-4.01, -7.088, 4.01], [-6.015, -2.835, 4.01], [-8.019, -7.088, 4.01], [-10.024, -8.506, 4.01], [-8.019, -1.418, 4.01], [-6.015, -8.506, 4.01], [-4.01, -1.418, 4.01], [0.0, 0.0, 6.015], [-2.005, -4.253, 6.015], [-4.01, 0.0, 6.015], [-6.015, -4.253, 6.015], [-8.019, -5.671, 6.015], [-10.024, -9.924, 6.015], [-4.01, -5.671, 6.015], [-6.015, -9.924, 6.015], [-4.021, -7.198, 7.856], [-4.031, -1.432, 8.011], [-7.993, -7.024, 8.06], [-8.052, -1.422, 8.079], [-6.047, -8.468, 7.921], [-9.972, -8.478, 8.046], [-6.047, -2.821, 8.032], [-2.04, -2.905, 8.132], [-4.128, -5.798, 9.764], [-8.072, -11.076, 9.751], [-5.954, -9.845, 9.905], [-7.842, 0.034, 10.08], [-2.083, -4.562, 10.029], [-7.854, -5.783, 10.274], [-5.88, -4.141, 10.146], [-9.986, -9.61, 10.211], [-4.598, -7.185, 11.91], [-7.206, -8.377, 11.898], [-3.729, -0.496, 12.002], [-8.268, -3.421, 12.221], [-7.306, -0.675, 12.427], [-3.073, -4.268, 12.376], [-5.172, -2.856, 12.408], [-5.193, -10.409, 12.527], [-9.105, -6.778, 12.694], [-6.464, -5.444, 13.174], [-10.255, -9.211, 13.217], [-2.063, -1.787, 13.516], [-3.254, -6.42, 14.044], [-7.259, -10.206, 14.108], [-5.289, -8.354, 14.125], [-5.254, -0.732, 14.093], [-9.266, -4.643, 14.271], [-7.125, -2.599, 14.304], [-4.221, -3.639, 15.091], [-0.183, 0.197, 15.128], [-8.18, -7.448, 15.151], [-5.254, -6.449, 15.953], [-3.255, -8.309, 15.95], [-9.267, -10.21, 15.946], [-3.22, -0.776, 15.987], [-7.218, -4.582, 16.012], [-1.185, -2.691, 16.061], [-6.215, -1.722, 16.92], [-6.235, -9.284, 16.898], [-2.232, -5.542, 16.911], [-5.23, -4.568, 17.838], [-1.226, -0.778, 17.853], [-9.256, -8.346, 17.826], [-7.233, -6.461, 17.859], [-3.231, -2.678, 17.846], [-11.254, -10.23, 17.821], [-8.24, -3.63, 18.79], [-4.231, 0.158, 18.75], [-4.234, -7.399, 18.745], [-3.234, -4.563, 19.699], [-7.242, -0.789, 19.687], [-7.241, -8.354, 19.682], [-9.243, -6.449, 19.694], [-5.236, -2.686, 19.702], [-5.242, -10.237, 19.681], [-2.248, -1.743, 20.641], [-10.249, -9.295, 20.591], [-6.236, -5.505, 20.64], [-9.246, -4.562, 21.577], [-5.236, -0.8, 21.537], [-5.237, -8.336, 21.523], [-3.221, -6.44, 21.531], [-7.255, -2.681, 21.566], [-7.239, -10.256, 21.532], [-4.26, -3.614, 22.528], [-0.254, 0.143, 22.429], [-8.225, -7.385, 22.462]]}}], "notes_on_the_results": {"notes": ["in all of its cells the two crystals have mixed, so the interface isn't abrupt: the barrier there is that of the mixed layer found, and not of the contact's own crystal and face, and the interface energy includes the heat of that reaction, as far as this thin cell and short search let it go", "the search could add or remove atoms at the chemical potentials given, as if from a reservoir, and the interface energy includes what that gained; had the two crystals been their only source, with pure elements left over, the same cells would give 0.83 J/m², or less if those elements reacted in turn", "the calculated gap is 0.2 to 0.4 eV narrower than the measured one"]}, "run_times": ["structure search with the learned potential PET-MAD, 3 runs (77 to 173 atoms): 341 to 957 s each on 16 vCPUs (AMD EPYC, Intel Xeon).", "r²SCAN relaxation in our DFT code, 2 runs (173 atoms): 548 to 678 s each on 16 vCPUs (AMD EPYC).", "r²SCAN single point in our DFT code (173 atoms): 615 s on 60 vCPUs (AMD EPYC).", "r²SCAN single point in our DFT code (173 atoms): 421 s on 60 vCPUs (Intel Xeon)."]}